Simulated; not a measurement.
{"material": "amorphous Ge₃₅Sb₁₅S₅₀", "nominal_atomic_percent": {"Ge": 35.0, "S": 50.0, "Sb": 15.0}, "how_its_cells_were_made": "A learned potential (a NEP) cooled 6 melts of about 100 atoms (starting temperature 1200 K) at 0.7 K/ps, under 0.3 GPa, and another, PET-MAD, annealed them. VASP, in r²SCAN+rVV10 without spin, then relaxed each glass's atoms and volume at 0 K. The melts were cooled under a load, which was chosen to bring six trial glasses near their measured densities. So fast a quench leaves more disorder than a real glass has, and the composition may really crystallise or unmix.", "cells": 6, "density": {"method": "The volume that VASP's r²SCAN+rVV10 gave after the learned potential's quench.", "known_error": "It was about 4% under the measured density in 32 chalcogenide glasses and films.", "g_per_cm3": 3.84}, "thermal_conductivity": {"method": "Calculated by the harmonic theory of Allen and Feldman, in r²SCAN+rVV10 without spin, by our plane-wave PAW DFT code. That relaxed each cell's atoms again at its volume, to 0.003 eV/Å, and found its force constants by perturbation theory, at 300 eV and Γ. They were interpolated to 4×4×4 wavevectors, with the long-ranged forces of the Born charges. A mode's diffusivity sums its couplings to the others by the heat flux, and we gave that sum's delta function a Gaussian's standard deviation of 0.5 to 0.55 meV, which is four spacings of the lower half of the modes. The modes have Bose–Einstein statistics, and the structure is frozen at every temperature. Anharmonicity, the long free paths of sound waves, any electrons' heat and a film's interfaces are left out.", "known_error": "It usually reads low, and it failed its check on changes. For about 35 chalcogenide glasses and films at room temperature, it gave a median of about 0.75 of the measured value, and 0.6 to 1.15 for eight in ten. Most bulk selenides read about 0.7, as did Ge₂Sb₂Te₅, the best-measured film, while one laboratory's films and two Te-rich glasses mostly read high. It followed the changes among bulk Ge–Ga–Se glasses, but among like tellurides it did worse than assuming none. Other temperatures are unchecked, and many such glasses soften or crystallise below 600 K.", "numerical_tests": "In tests on about ten chalcogenide cells, another k-point moved the value at 300 K by up to 4%, and the recommended 500 eV by about 1% at most. Leaving out the Born charges' forces lowered it by 2 to 6%. VASP's force constants, with our own sum, gave 7% more in one cell. Twice the atoms moved GeSe₂'s by −1 ± 3%.", "at_300_k_w_per_m_k": 0.2, "its_standard_error_over_the_cells": 0.005, "by_cell_at_300_k_w_per_m_k": {"1": 0.186, "2": 0.214, "3": 0.213, "4": 0.19, "5": 0.204, "6": 0.193}, "thermal_diffusivity_at_300_k_mm2_per_s": 0.136, "by_temperature_w_per_m_k": {"100 K": 0.166, "150 K": 0.183, "200 K": 0.192, "250 K": 0.197, "300 K": 0.2, "400 K": 0.203, "500 K": 0.204, "600 K": 0.205}}, "minimum_thermal_conductivity": {"method": "Cahill and Pohl's formula, for comparison, with the speeds of sound from Voigt's averages of VASP's r²SCAN+rVV10 elastic constants. For those a learned potential proposed how the ions follow a strain.", "known_error": "It reads high. For about 35 chalcogenides, the value at 300 K was a median 1.3 times the measured one, and 1.1 to 2.1 for eight in ten. Such cells' Young's moduli average about 14% under the measured ones, so the speeds are probably a little low.", "longitudinal_and_transverse_speeds_km_per_s": [2.99, 1.7], "at_300_k_w_per_m_k": 0.4, "at_high_temperature_w_per_m_k": 0.41}, "thermodynamics": {"method": "Our harmonic sums over the same r²SCAN+rVV10 modes of our DFT code, at constant volume.", "known_error": "They weren't checked against measurements. They leave out anharmonicity, expansion, the glass transition and the configurational entropy.", "heat_capacity_j_per_g_k": {"100 K": 0.245, "150 K": 0.31, "200 K": 0.348, "250 K": 0.369, "300 K": 0.382, "400 K": 0.397, "500 K": 0.404, "600 K": 0.408}, "vibrational_entropy_at_300_k_j_per_k_and_mole_of_atoms": 34.4, "zero_point_energy_mev_per_atom": 35.1}, "vibrations": {"method": "Our sums over the same harmonic r²SCAN+rVV10 modes and Allen–Feldman diffusivities of our DFT code, with the cells pooled. A participation ratio is 1 where all atoms share a mode's energy equally.", "known_error": "They weren't checked against measurements. In four cells of various glasses, VASP's wavenumbers agreed within about 5 cm⁻¹ (root mean square). So small a cell describes the lowest band poorly, and overstates a localised mode's participation ratio.", "columns": ["per cent of the modes", "their mean diffusivity in mm²/s", "per cent of the conductivity at 300 K", "their mean participation ratio at Γ", "per cent of the infrared intensity at Γ, by the Born charges of every cell"], "by_wavenumber_per_cm": {"0 to 50": [9.1, 0.405, 29.5, 0.36, 1.3], "50 to 100": [19.8, 0.224, 35.2, 0.42, 4.7], "100 to 150": [18.0, 0.123, 17.2, 0.36, 8.0], "150 to 200": [12.5, 0.066, 6.2, 0.23, 8.5], "200 to 250": [7.7, 0.033, 1.9, 0.11, 9.9], "250 to 300": [9.1, 0.053, 3.4, 0.12, 21.4], "300 to 350": [10.9, 0.05, 3.6, 0.13, 21.4], "350 to 400": [9.7, 0.043, 2.6, 0.11, 19.3], "400 to 450": [3.2, 0.019, 0.4, 0.06, 5.4]}}, "dielectric_response": {"method": "Perturbation theory in r²SCAN+rVV10 by our DFT code, on one shifted k-point, with the ions' part from the harmonic modes at Γ. One soft mode can dominate that part in a cell, so these are medians over every cell.", "known_error": "These weren't checked against measurements, and defect levels in a quenched cell's gap can inflate them. In 99 chalcogenide cells the electronic constant was a median 6% above that of a method in VASP, and the static one 9%. In cells 1, 2, 4, 5 and 6, the program warned that the k-points may be too few for this response.", "electronic_dielectric_constant": 9.54, "static_dielectric_constant": 18.0, "mean_born_charges_e": {"Ge": 2.21, "S": -2.02, "Sb": 1.51}}, "run_times": ["r²SCAN+rVV10 relaxation, perturbation theory with a field and Allen–Feldman sums in our DFT code, 6 runs (96 to 104 atoms): 534 to 819 s each on 16 vCPUs (AMD EPYC)."]}